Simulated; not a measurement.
{"fragment": "Rh(C2H4)2(acac)", "formula": "RhC9H15O2", "covered_by": "O*, 12 in the cell, or 7.6 a nm²", "abbreviations": {"acac": "acetylacetonate, C5H7O2"}, "face": "Rh(111)", "about": "Part of a network of reactions for the thermal atomic layer deposition of Rh on itself. The slab was cut from the crystal at rev-vdW-DF2's lattice (a = 3.811 Å), and is 6.6 Å thick, with its lowest 50% of atoms held. In rev-vdW-DF2's tests of this slab with Cl, CO and an adatom, a finer k-mesh than the energies' moved an energy of adsorption by up to 0.01 eV (0.6%), a wider cell (where the site was the same) by 0.04 eV (2.1%), and more held layers by 0.06 eV (3.0%), where the percentages are of those energies' mean size. The clean slab has no moment in rev-vdW-DF2, but r²SCAN+rVV10 has a magnetic state that is 3 meV an atom lower, which isn't used.", "method": "Plane-wave PAW DFT in our DFT code. rev-vdW-DF2 made the structures and vibrations, from starts that learned potentials proposed, and r²SCAN+rVV10, optB88-vdW and RPBE are single points on those structures. optB88-vdW is close kin to rev-vdW-DF2, so their agreement shows little. RPBE has no dispersion, so it binds large fragments too weakly, to the slab and to each other. A star marks what is adsorbed. Energies are electronic, with no zero-point energy unless they say so. PET-MAD ran with D3 dispersion. The slab is Rh100, with its lowest 50 atoms held, in a cell of 1.57 nm² by 25 Å, with a dipole correction. Its k-mesh is 2×2 shifted for structures and 3×3 for energies, which are extrapolated from a Gaussian smearing of 0.2 eV. Each energy had a search for lower electronic states. rev-vdW-DF2's also tested for a magnet, and the other methods have spin only where it found one. In a bond or a structure the slab's atoms are marked (s) and the layer's (l), and z is from the slab's highest atom under the layer alone. Atoms count as bonded within 1.22 times the sum of their covalent radii plus 0.1 Å, and hollows of different stacking aren't told apart. Wavenumbers are with the slab held still, so by the reduced mass the stretch of a bond to one of its atoms is too low, by up to about half where that atom is much the lighter. The layer is held still too, so the stretch of a heavy atom's bond to one of its light atoms can be several times too low. The layer's copies are spectators, and whatever the equation names is added to them. Every structure has that same count, which stay whole on the slab but are arranged anew, and its energy is taken against the layer alone, as its own search arranged it, which needn't be the lowest way. What is added can squeeze the spectators into the rest of a small cell, which can cost more than on a wide face at this coverage. Only a metal atom that is added, bare or in a complex, may bond to spectators, and not if one of its ligands is their like. Any other bond to one counts as another species, and so as another step. Whether such a layer would form, or last at a process's temperature, isn't tested here.", "the_layer_alone_in_rev-vdW-DF2": {"copies_by_their_bonds": {"O to 3 Rh": 12}}, "known_errors": ["Against 9 binding energies of H, O and small molecules on Ru, Rh and Ir, derived from measurements, the mean absolute error was 0.33 eV (29% of the mean size) in rev-vdW-DF2, 0.49 (43%) in r²SCAN+rVV10, 0.33 (29%) in optB88-vdW and 0.29 (25%) in RPBE. In rev-vdW-DF2, all of them were too strong. RPBE's error is mostly that of NH₃ and two alkanes, which it binds too weakly or not at all. In rev-vdW-DF2, 7 differences between them of over 0.2 eV (0.61 on average) were 25% off, and 100% had the right sign. So rev-vdW-DF2 missed our pass mark (0.2 eV and 25%, with differences under 50% off and 85% right in sign). Trends between faces are barely tested. No measured case had a halogen, a precursor or a large ligand, or was on Mo or a compound.", "In all 26 whole reactions that were checked against tabulated enthalpies (of metal halides, carbonyls and RuO₄), all four methods put the way from the gaseous precursor to the film too far uphill, by a mean 1.6 to 1.9 eV a molecule (47% to 57% of the mean size). Their spread doesn't show this error, and how it's shared among the steps is unknown.", "That check is of clean faces. Among spectators only two values were checked, water's binding among O on Ru and CO's barrier to burning among O on Rh (with 0.44 of a layer, against the measured 0.5), and the mean absolute error was 0.18 eV (20% of the mean size) in rev-vdW-DF2, 0.33 (37%) in r²SCAN+rVV10, 0.18 (21%) in optB88-vdW and 0.27 (30%) in RPBE. These are too few for a pass.", "A lower arrangement may exist. A fragment that is no step's reactant has seldom had such a start.", "Of 161 random states and tops on covered faces, a search twice as long from another seed found one lower by over 0.1 eV for 29 (18%), by 1.12 eV at most, and only a higher one for 25. It found one for 1 of the 2 that had none.", "In 14 random cases with no spin in the narrower cells, VASP's r²SCAN+rVV10 gave the saddles' heights over their two ends within 0.008 eV of this program's on average (1.0% of their mean size), and 0.04 eV at worst."], "search": "The learned potential PET-MAD relaxed 56 starts, and then 96 changes to the lowest. The starts brought the free molecule down onto the layer or into a hole in it, or took its poses from the clean face, so a lower form may lie behind a barrier. Some were set aside, as it broke up (1 start). Another learned potential relaxed the lowest again. DFT relaxed 6 of the proposed structures.", "reaction": "Rh(C2H4)2(acac)(g) → Rh(C2H4)2(acac)*", "its_energy_eV": {"covered": {"rev-vdW-DF2": -1.57, "r²SCAN+rVV10": -1.89, "optB88-vdW": -1.9, "RPBE": 0.47, "range": "2.37 eV, 163% of their mean size (0.33 eV without RPBE)", "signs": "differ, but only by RPBE's"}, "clean": {"rev-vdW-DF2": -2.46, "r²SCAN+rVV10": -3.12, "optB88-vdW": -2.48, "RPBE": 0.47}}, "rise_from_the_clean_face_eV": {"rev-vdW-DF2": 0.9, "r²SCAN+rVV10": 1.23, "optB88-vdW": 0.59, "RPBE": 0.0, "range": "1.23 eV, 181% of their mean size (0.64 eV without RPBE)", "signs": "too near zero to tell"}, "entrance": "PET-MAD pressed the molecule through the layer onto the slab and lifted it off in several ways, and DFT relaxed only the highest point of the lowest one or two, with the height of its centre held and springs that keep its bonds from stretching far, which can raise it. A point whose layer then moved by over 0.8 Å is passed over, so the easiest way in may be lower. It lay 3.3 Å from the slab, and at -0.72 eV against the free molecule in rev-vdW-DF2. So no clear barrier over the gas was seen, but the potential may hide one further in.", "in_rev-vdW-DF2": {"bonded": "it lies clear of the slab; Rh to a spectator's O", "bonded_on_the_clean_face": "Rh to 2 Rh; C to 1 Rh (×3); O to 1 Rh (×2)", "bonds_to_the_slab_Å": "none, and the nearest contact is 2.80 Å", "own_bonds_Å": {"Rh1–C2": 2.16, "Rh1–C5": 2.15, "C2–C5": 1.39, "Rh1–C8": 2.16, "Rh1–C11": 2.15, "C8–C11": 1.39, "C14–C18": 1.5, "Rh1–O19": 2.03, "C18–O19": 1.29, "C18–C20": 1.41, "C20–C22": 1.41, "C22–C23": 1.5, "Rh1–O27": 2.03, "C22–O27": 1.28}, "bader_charge_e": 0.58, "bader_charges_e": {"Rh1": 0.9, "C2": -0.08, "C5": -0.07, "C8": -0.09, "C11": -0.08, "C14": 0.01, "C18": 0.73, "O19": -1.07, "C20": -0.06, "C22": 0.74, "C23": 0.02, "O27": -1.07}, "work_function_eV": {"the_layer_alone": 6.37, "with_it": 5.11}, "wavenumbers_cm-1": "38 42 43 67 77 94 115 119 127 147 157 162 173 186 193 217 235 260 273 287 367 369 419 442 455 473 535 614 642 672 682 699 798 812 819 920 931 934 942 956 967 978 990 998 1008 1013 1015 1184 1187 1197 1243 1251 1253 1342 1345 1373 1404 1412 1421 1422 1428 1433 1493 1502 1504 1509 2940 2944 3000 3010 3016 3025 3031 3041 3058 3064 3099 3106 3107 3127 3131", "to_the_nearest_spectators_Å": ["Rh1–O(l) 2.32", "H9–O(l) 2.32", "H26–O(l) 2.42"], "structure_Å": "Rh1 0.00 0.00 3.57; C2 -2.13 -0.24 3.28; H3 -2.60 0.73 3.07; H4 -2.26 -1.00 2.51; C5 -1.80 -0.62 4.58; H6 -1.64 -1.67 4.81; H7 -2.01 0.03 5.43; C8 -0.13 2.14 3.27; H9 -1.04 2.41 2.74; H10 0.81 2.41 2.79; C11 -0.16 1.86 4.63; H12 0.75 1.93 5.23; H13 -1.10 1.93 5.19; C14 1.35 -4.10 3.45; H15 1.24 -4.41 4.50; H16 0.46 -4.46 2.91; H17 2.25 -4.56 3.05; C18 1.41 -2.59 3.41; O19 0.26 -2.01 3.44; C20 2.66 -1.96 3.43; H21 3.53 -2.60 3.38; C22 2.90 -0.58 3.63; C23 4.30 -0.13 3.93; H24 4.41 0.94 3.69; H25 4.49 -0.27 5.01; H26 5.04 -0.71 3.37; O27 2.00 0.34 3.65; O(l) 0.00 -0.05 1.25; O(l) -2.62 3.06 1.16; O(l) 5.48 -1.58 1.15"}, "notes": ["Rh(C2H4)2(acac)* is bound differently on the clean face (Rh to 2 Rh; C to 1 Rh (×3); O to 1 Rh (×2)), so the two faces' values are of unlike states."], "doubts": ["Some of these results are doubtful; see the notes after them."], "notes_on_the_results": {"doubts": ["On PET-MAD 12 of 112 starts of Rh(C2H4)2(acac)* on the clean face broke up, so it may split as it lands. Its state is only the lowest that stayed whole."]}, "run_times": ["a search for a fragment's layers with the learned potential PET-MAD (133 atoms): 1,316 s on 16 vCPUs (AMD EPYC).", "anneals by molecular dynamics, and relaxations with a learned potential, and not DFT (112 atoms): 91 s on one shared H100.", "relaxations with a learned potential, and not DFT, 2 runs (112 to 139 atoms): 1 to 2 s each on one shared H100.", "rev-vdW-DF2 relaxation of a slab in our DFT code, 10 runs (112 to 139 atoms): 83 to 1,246 s each on 16 vCPUs (AMD EPYC, Intel Xeon).", "rev-vdW-DF2 single point on a slab in our DFT code, with a search for lower electronic states, 7 runs (112 to 139 atoms): 50 to 2,861 s each on 16 vCPUs (AMD EPYC, Intel Xeon).", "a search for a fragment's poses with the learned potential PET-MAD (127 atoms): 2,050 s on 16 vCPUs (AMD EPYC).", "a search for a fragment's poses among spectators with the learned potential PET-MAD (139 atoms): 1,795 s on 16 vCPUs (AMD EPYC).", "r²SCAN+rVV10 single point on a slab in our DFT code, with a search for lower electronic states, 4 runs (112 to 139 atoms): 305 to 1,990 s each on 16 vCPUs (AMD EPYC, Intel Xeon).", "optB88-vdW single point on a slab in our DFT code, with a search for lower electronic states, 3 runs (112 to 139 atoms): 109 to 409 s each on 16 vCPUs (AMD EPYC, Intel Xeon).", "RPBE single point on a slab in our DFT code, with a search for lower electronic states, 3 runs (112 to 139 atoms): 99 to 257 s each on 16 vCPUs (AMD EPYC, Intel Xeon).", "rev-vdW-DF2 force constants of an adsorbate by finite differences in our DFT code, 5 runs (139 atoms): 1,100 to 4,787 s each on 16 vCPUs (AMD EPYC, Intel Xeon).", "rev-vdW-DF2 relaxation with a molecule's height held in our DFT code, with the learned potential PET-MAD choosing the steps (139 atoms): 1,686 s on 16 vCPUs (AMD EPYC).", "rev-vdW-DF2 single point on a slab in our DFT code, with a search for lower electronic states (139 atoms): 721 s on 32 vCPUs (AMD EPYC).", "optB88-vdW single point on a slab in our DFT code, with a search for lower electronic states (139 atoms): 607 s on 32 vCPUs (Intel Xeon).", "RPBE single point on a slab in our DFT code, with a search for lower electronic states (139 atoms): 372 s on 32 vCPUs (AMD EPYC)."]}